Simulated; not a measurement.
{"formula": "C21H14BrClN2", "space_group": "P-1", "property": "point defect", "of": {"defect": "Cl vacancy"}, "method": {"name": "DD-RSH-CAM supercell at one k-point, with the atoms held where r²SCAN+rVV10 left them after a search in PBEsol, and corrected for its size", "program": "VASP 6.6.1, with our DFT code for the band gap and the permittivities, and pydefect 0.10.1 for the correction", "known_error": "Seven anion vacancies' levels were 0.2 eV from measured ones on average."}, "notes": ["Charges from +3 to −1 were calculated, in a supercell of 156 atoms whose images lie 10.3 Å apart. There, at one mean-value k-point, away from Γ, VASP relaxed eight defect structures with PBEsol, and then, with r²SCAN+rVV10, the best at each charge that the defect held. A relaxation stops, often at its first step in the second functional, once it is predicted to gain under 4 meV more in the first or 8 meV in the second, and that gain is counted. One that runs out of steps may have up to 50 meV left. The size correction (after Kumagai and Oba) uses a static permittivity of 2.6 to 4.2 by axis.", "The remaining notes are on the crystal's structure and ground state.", "In a crystal of molecules, the gap in r²SCAN+rVV10 was typically 35 to 45% narrower than by G₀W₀ in our tests."], "caution": "Some of these results are doubtful; see the notes after them.", "structure": {"cell": {"a": 5.809, "b": 8.802, "c": 16.182, "alpha": 85.43, "beta": 85.9, "gamma": 87.03}, "sites": [["C", "2i", 0.0049, 0.2645, 0.3325], ["C", "2i", 0.026, 0.6347, 0.2248], ["C", "2i", 0.0442, 0.0752, 0.851], ["C", "2i", 0.0648, 0.6368, 0.7327], ["C", "2i", 0.1664, 0.8447, 0.1353], ["C", "2i", 0.1757, 0.3395, 0.3689], ["C", "2i", 0.1865, 0.2877, 0.762], ["C", "2i", 0.19, 0.6022, 0.8778], ["C", "2i", 0.2029, 0.6991, 0.1734], ["C", "2i", 0.2205, 0.142, 0.8], ["C", "2i", 0.2253, 0.6608, 0.7952], ["C", "2i", 0.2276, 0.1691, 0.4968], ["C", "2i", 0.3092, 0.2844, 0.4392], ["C", "2i", 0.3352, 0.6365, 0.9375], ["C", "2i", 0.3536, 0.1161, 0.5635], ["C", "2i", 0.352, 0.7053, 0.4825], ["C", "2i", 0.413, 0.7529, 0.7735], ["C", "2i", 0.4392, 0.2132, 0.1676], ["C", "2i", 0.4362, 0.8213, 0.4272], ["C", "2i", 0.4813, 0.2709, 0.0858], ["C", "2i", 0.4795, 0.6538, 0.5493], ["H", "2i", 0.0509, 0.8496, 0.6519], ["H", "2i", 0.0446, 0.5322, 0.8965], ["H", "2i", 0.0719, 0.9614, 0.8807], ["H", "2i", 0.0626, 0.1214, 0.4896], ["H", "2i", 0.1906, 0.6555, 0.4728], ["H", "2i", 0.3028, 0.8957, 0.0947], ["H", "2i", 0.3031, 0.5937, 1.0017], ["H", "2i", 0.322, 0.3402, 0.7215], ["H", "2i", 0.2911, 0.0265, 0.6079], ["H", "2i", 0.2942, 0.1422, 0.1853], ["H", "2i", 0.3671, 0.636, 0.1644], ["H", "2i", 0.3851, 0.0808, 0.7896], ["H", "2i", 0.4154, 0.564, 0.5932], ["H", "2i", 0.4448, 0.7981, 0.7097], ["N", "2i", 0.0638, 0.4891, 0.2677], ["N", "2i", 0.2101, 0.4768, 0.3294], ["Br", "2i", 0.2896, 0.2184, 0.0029], ["Cl", "2i", 0.2735, 0.8916, 0.3454]], "relaxed_in": "r²SCAN+rVV10", "starting_structure": "a measured one from the Crystallography Open Database"}, "values": {"host_band_gap_eV": 5.37, "stable_charges": [0, -1], "transition_levels": [{"charges": "0/-1", "above_valence_band_eV": 4.24, "below_conduction_band_eV": 1.13}]}, "ground_state": {"method": "r²SCAN+rVV10", "program": "our DFT code", "energy_above_hull_meV_per_atom": 283, "magnetic_order": "none"}, "notes_on_the_results": {"notes": ["VASP then ran DD-RSH-CAM on three of the defect's structures and on the perfect cell, with the atoms held. Those are the states that were stable in r²SCAN or might become so, and the hybrid hasn't tested any other charge. The valence-band top is the perfect cell's highest level, moved by r²SCAN's step from its k-point to the true top, and the gap of 5.4 eV is DD-RSH-CAM's by our DFT code. DD-RSH-CAM's share of exact exchange falls from 100% at short range to 31% at long range, which is the inverse of the crystal's electronic permittivity, and is half way between at 0.4 Å.", "As the Fermi level rises through the gap, the defect's charge goes from 0 to −1. (0/−1) lies 4.24 eV above the valence-band top and 1.13 eV below the conduction-band bottom. No positive state was found to be stable in the gap (though the crossing (+1/0) lies only 0.28 eV inside the valence band).", "Counting from the valence-band top, the study from r²SCAN+rVV10's energies, in HSE06's gap of 4.0 eV, has (0/−1) at 3.38 eV. That puts (0/−1) 0.63 eV below HSE06's conduction-band bottom.", "At a charge of 0, with one unpaired electron and 67% of the atoms' spin on one C, its nearest C (at first 1.74 Å away) moves about 0.05 Å outwards. At a charge of −1, its nearest C (at first 1.74 Å away) moves about 0.2 Å inwards.", "At a charge of +1, DD-RSH-CAM leaves a force of 2.1 eV/Å, net of any in the perfect cell, on an atom of a localised state that misses being stable by 0.28 eV, so that state might gain up to some tenths of an eV by relaxing.", "The remaining notes are on the crystal's structure and ground state.", "Its volume ends 7% smaller than in the measured structure from which it began. The calculation leaves out thermal and zero-point expansion."]}, "run_times": {"this_property": ["Our DFT code, r²SCAN DFPT permittivity and Born charges with their ground state (78 atoms, 12 k-points, further k-points of its own for the field's response): 43 s on 16 vCPUs (Intel Xeon).", "Our DFT code, RPA@r²SCAN dielectric matrix at one q-point with its ground state (78 atoms, 2 k-points, 3,428 empty bands, 100 eV screening cutoff): 8.6 min on 16 vCPUs (Intel Xeon).", "Our DFT code, DD-RSH-CAM single point (78 atoms, 8 k-points): 3.6 min on 32 vCPUs (Intel Xeon).", "Our DFT code, DD-RSH-CAM's screened stand-in single point with band energies (78 atoms, 8 k-points, bands at 4 k-points): 3.6 min on 32 vCPUs (AMD EPYC).", "Our DFT code, r²SCAN single point, 2 runs (78 atoms): 12 s (12 k-points) and 40 s (56 k-points) on 16 vCPUs (Intel Xeon).", "Our DFT code, r²SCAN single point with band energies, 4 runs (78 atoms): from 16 s (24 k-points, bands at 4 k-points) to 74 s (12 k-points, bands at 59 k-points) on 16 vCPUs (Intel Xeon), summing to 2.6 min.", "Our DFT code, HSE06 single point with band energies (78 atoms, 8 k-points, bands at 4 k-points): 5.5 min on 32 vCPUs (Intel Xeon).", "Our DFT code, r²SCAN DFPT Γ-point phonons, permittivity and Born charges with their ground state (78 atoms, 12 k-points, further k-points of its own for the field's response): 4.8 min on 16 vCPUs (Intel Xeon).", "pydefect, finite-size charge corrections, 9 runs: 2 to 4 s each on 4 vCPUs, summing to 23 s.", "Its runs, timed or not, include those on the perfect crystal, and the semilocal search for the defect's structures."]}}